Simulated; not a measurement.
{"formula": "CeYO2Br2", "space_group": "P4mm", "property": "relaxed structure and formation energy", "method": {"name": "r²SCAN+rVV10", "program": "dft", "known_error": "On layered crystals in our tests, it missed measured formation enthalpies by 0.08 eV per atom and volumes by 1.9% on average. Its competing phases and elements may have used any of our builds. Put on one zero, their energies agreed within 0.13 meV per atom in nine of ten, but about one magnetic run in fifty ended in another state."}, "notes": ["A learned potential took the relaxation's first steps, and DFT finished it. No distortion of lower symmetry was looked for, except any that an order of spins or orbitals brings, so the crystal may be unstable against one.", "The hull is built from a list of measured and predicted phases of these elements, in the same method. Most of those were relaxed by a learned potential and then loosely by DFT, which in a few left the potential's cell as it was.", "In our tests the cohesive energies of 22 transition metals missed by 0.4 eV per atom on average, and a compound carries its elements' errors in proportion.", "A label such as Br1 counts that element's sites, in the structure's order.", "Our list of phases has no other structure of this formula, so none was compared.", "r²SCAN leaves the 4f electron of trivalent Ce at the Fermi level, which can make an insulator a metal. A partly filled 4f shell has several states in r²SCAN, and a calculation can end in one that is up to 0.1 eV per atom above the lowest.", "Its gap is called direct or indirect in the zone of the magnetic cell, which is twice as large as the crystal's primitive cell and folds its bands.", "Beside the open 4f shell of trivalent Ce, Eu or Yb, the gap in r²SCAN+rVV10 usually opens at the 4f levels, and was 4 to 8 times too narrow in our tests on five oxides.", "r²SCAN+rVV10 can choose the wrong magnetic order, or give one to a crystal that really has none.", "The moment on Ce is the spin alone, without the orbital moment, which opposes the spin and is usually larger."], "caution": "Some of these results are doubtful; see the notes after them.", "values": {"formation_energy_eV_per_atom": -3.225, "energy_above_hull_meV_per_atom": 20, "cohesive_energy_eV_per_atom": 6.12, "band_gap_eV": 0.74, "gap_is_direct": true, "least_direct_gap_eV": 0.74, "density_g_per_cm3": 5.67, "volume_Å3_per_atom": 20.52, "magnetic_order": "antiferromagnetic", "kind_of_order_is_decided_in_this_method": false, "net_moment_μB_per_formula_unit": 0.0, "dimensions_of_bonding": 2, "is_polar": true, "nearest_neighbours_Å": {"Y–O": 2.25, "Ce–O": 2.34, "Ce–Br": 3.2, "Y–Br": 3.22}, "neighbours": {"Ce": "4 O at 2.34 Å, 6 Br (4 at 3.20, 1 at 3.93 and 1 at 3.97 Å), 4 Y at 3.63 Å and 4 Ce at 3.95 Å", "Y": "4 O at 2.25 Å and 4 Br at 3.22 Å [1 more Br at 3.88 Å]", "O": "2 Y at 2.25 Å and 2 Ce at 2.34 Å", "Br1": "4 Y at 3.22 Å and 2 Ce at 3.93 and 3.97 Å", "Br2": "4 Ce at 3.20 Å"}, "shortest_distances_of_other_pairs_Å": {"Y–Y": 3.95}, "lowest_mixture_of_other_formulas": [{"formula": "CeOBr", "space_group": "P4/nmm", "share_of_atoms": 0.5, "formation_energy_eV_per_atom": -3.223, "structure_is_from": "the Materials Project"}, {"formula": "YOBr", "space_group": "P4/nmm", "share_of_atoms": 0.5, "formation_energy_eV_per_atom": -3.268, "structure_is_from": "the Materials Project"}], "energy_above_that_mixture_meV_per_atom": 20}, "structure": {"cell": {"a": 3.949, "c": 7.898}, "sites": [["Ce", "1a", 0, 0, 0], ["Y", "1b", 0.5, 0.5, 0.2943], ["O", "2c", 0.5, 0, 0.1585], ["Br", "1a", 0, 0, 0.4973], ["Br", "1b", 0.5, 0.5, 0.8031]], "relaxed_in": "r²SCAN+rVV10", "before_relaxation": {"source": "a calculated one from the Open Quantum Materials Database", "space_group": "P4mm", "cell": {"a": 3.94, "c": 8.328}, "sites": [["Ce", "1a", 0, 0, 0], ["Y", "1b", 0.5, 0.5, 0.2873], ["O", "2c", 0.5, 0, 0.1562], ["Br", "1a", 0, 0, 0.4864], ["Br", "1b", 0.5, 0.5, 0.804]]}}, "notes_on_the_results": {"notes": ["Through its 4 O and 6 Br, Ce shares faces with 4 Ce and 4 Y, and corners with 6 Ce and 4 Y. Through its 4 O and 4 Br, Y shares faces with 4 Ce and 4 Y, and corners with 4 Ce and 4 Y.", "The strongest bonds, judged by their lengths, form layers, and the shortest contact between those is Br–Br at 3.69 Å.", "The formation energy is relative to fcc Ce, hcp Y (ferromagnetic in r²SCAN+rVV10, unlike the real metal; the moments lower that metal by about 40 meV per Y atom), O₂ molecules and solid Br₂.", "The magnetic order is undecided, since the lowest states are too close to rank with confidence.", "The gap depends on the order: in r²SCAN+rVV10 and on the same k-points, another state, with a net moment of 1.0 μB per formula unit, has a gap that is 0.23 eV narrower."]}, "run_times": {"relaxation_and_ground_state": ["The learned potential PET-MAD, first guess at the structure, which DFT may not use (6 atoms): 16 s on 4 vCPUs (AMD EPYC).", "r²SCAN+rVV10 single point, 24 runs (spin-polarised): from 19 s (6 atoms, 100 k-points, light settings) to 2.1 min (12 atoms, 75 k-points, light settings) on 4 vCPUs, summing to 18 min.", "r²SCAN+rVV10 single point (12 atoms, 147 k-points, spin-polarised): 32 s on 16 vCPUs (Intel Xeon).", "r²SCAN+rVV10 relaxation, 6 runs (spin-polarised): from 46 s (12 atoms, 72 k-points, 4 steps) to 1.8 min (12 atoms, 72 k-points, 8 steps) on 16 vCPUs, summing to 6.9 min.", "r²SCAN+rVV10 single point (6 atoms, 144 k-points, light settings): 7 s on 4 vCPUs (Intel Xeon).", "r²SCAN+rVV10 single point with band energies, 2 runs (12 atoms, 147 k-points, spin-polarised): 38 s (bands at 18 k-points) and 40 s (bands at 103 k-points) on 16 vCPUs.", "Together these used 3.6 vCPU-hours."]}}